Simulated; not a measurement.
{"formula": "PdInSn", "space_group": "Fmmm", "property": "optical response and colour of a metal", "method": {"name": "r²SCAN", "program": "dft", "known_error": "In our tests on 21 metals, its reflectance near 633 nm missed the measured one by 4 percentage points in the median, but by 19 to 28 in copper, TiN and AuAl₂, and in an earlier test by 38 in VN."}, "notes": ["The spectrum is that of independent particles, without local fields or spin–orbit coupling. The free electrons' damping isn't calculated, but taken as 0.1 eV. The transitions between bands are smeared by 0.1 eV, and their lifetimes, which would smooth peaks and dips, are left out.", "A reflectance is a flat surface's at normal incidence, and the colour is that of its mirror reflection in daylight. They and ε are means over polarisations. The film is free-standing and has that mean ε, and the sunlight is AM1.5G. The sphere is far smaller than the wavelength, and a value for a range is a mean over photon energy.", "The lowest plasmon is taken as the first energy at which ε₁ rises through zero with an ε₂ under 2, or under 5 if that zero is sharp. The strongest peak of energy loss can lie far higher. Over 8 eV ε₁ often grazes zero, so the plasmon can be many eV wide, and another zero could have counted. Its energy hasn't been tested against measurement."], "structure": {"cell": {"a": 5.67, "b": 9.212, "c": 9.447}, "sites": [["Pd", "8f", 0.25, 0.25, 0.25], ["In", "8h", 0, 0.1618, 0], ["Sn", "8i", 0, 0, 0.3408]], "relaxed_in": "r²SCAN", "starting_structure": "a calculated one, made by putting other elements into a structure from the Materials Project or the Crystallography Open Database and relaxing it with the learned potential PET-OMat"}, "values": {"unscreened_plasma_energy_of_free_electrons_eV": 6.41, "least_unscreened_plasma_energy_over_polarisations_eV": 5.83, "polarisation_of_plasmon_and_onset": "along b", "lowest_plasmon_eV": 12.48, "interband_onset_eV": null, "reflectance_percent": {"450 nm": 65, "550 nm": 67, "633 nm": 65, "650 nm": 65}, "permittivity_at_633_nm": {"ε1": -10, "ε2": 24}, "interband_ε2": {"0.5 eV": 70, "0.75 eV": 50, "1 eV": 37, "1.25 eV": 31, "1.5 eV": 32, "2 eV": 24, "3 eV": 12, "5 eV": 6.2}, "plasmonic_quality_−ε1/ε2_at_633_nm": 0.42, "colour_CIELAB": {"L*": 85, "a*": -2, "b*": 1, "C*": 3}, "sunlight_absorbed_by_an_opaque_piece_percent": 29, "daylight_through_a_10_nm_film_percent": 17, "width_of_hyperbolic_range_eV": 0.0, "absorption_of_a_small_sphere_in_water_um2_per_um3": {"400 to 700 nm": 14, "700 to 1350 nm": 3.8}, "mean_interband_ε2_from_800_to_2500_nm": 41}, "ground_state": {"method": "r²SCAN", "program": "dft", "energy_above_hull_meV_per_atom": 70, "magnetic_order": "none"}, "notes_on_the_results": {"notes": ["The free electrons' plasma energy is 6.41 eV (5.8 along a, 6.7 along b and 6.6 along c). The plasmon is given for light polarised along b, where the crystal conducts best. With the transitions between bands, the lowest plasmon lies at 12.48 eV, where that polarisation's ε₁ rises through zero and ε₂, with the free electrons' part, is 0.60.", "For light polarised along b, the ε₂ of the transitions between bands is already over 1 at 0.3 eV, the lowest energy that is looked at, so no onset is given. A clear window, in which it stays under 1 just above the plasmon, is looked for only where the plasmon lies under 5 eV.", "At 633 nm, by axis, ε is −5.1 + 21i along a, −9.9 + 29i along b and −16 + 24i along c. Depending on the polarisation, it reflects 59% along a, 66% along b and 71% along c, a contrast of 11 points by the unrounded values.", "The absorption of a small sphere of it in water has no strong, clear peak between 0.5 and 5 eV, but rises to 85 μm² per μm³ by 5 eV. The sphere's plasmon needs ε₁ near −3.5 and a small ε₂.", "The remaining notes are on the crystal's structure and ground state.", "The crystal lies 70 meV per atom above another structure of this formula, one from Alexandria in space group F-43m."]}, "run_times": {"this_property": ["r²SCAN single point with independent-particle optics (6 atoms, 8×8×8 k-mesh, 92 bands, k·p interpolation between the k-points): 81 s on 4 vCPUs (AMD EPYC)."]}}